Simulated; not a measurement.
{"formula": "CrTiF6", "space_group": "P-1", "property": "effective masses", "method": {"name": "r²SCAN+U without spin–orbit coupling or phonons, as the bare bands' conductivity masses, averaged over each edge's carriers at 300 K", "program": "The DFT code and BoltzTraP2 26.3.1"}, "notes": ["A carrier's mass is the harmonic mean over directions.", "The distance to the next band is the least at one k-point, among the states within 0.1 eV of the edge.", "The moments are held in their order, which a real crystal may have lost at 300 K. Another order, even of nearly the same energy, can halve or double a heavy mass.", "Values are capped at 50 mₑ. A heavier mass is only rough, and the interpolation's noise can make it far too light.", "These masses can depend strongly on the U, and with the same U two codes differed by a quarter in one of our tests. Real carriers in such a crystal may hop as small polarons, which are left out.", "The remaining notes are on the crystal's structure and ground state.", "In our tests on five chlorides and bromides, the gap in r²SCAN with a U was up to 1.5 eV too narrow. We have tested no fluoride, whose gap may be several eV too narrow.", "r²SCAN+U can choose the wrong magnetic order, or give one to a crystal that really has none.", "With a U, an order of the d orbitals can distort a crystal far more than it really does."], "caution": "Some of these results are doubtful; see the notes after them.", "values": {"electron_mass_mₑ": 2.3, "electron_masses_by_direction_mₑ": {"at 43° from c": 1.1, "at 5° from the normal to the bc plane": 2.5, "at 43° from b": "over 50"}, "electron_density_of_states_mass_mₑ": 5.8, "effective_density_of_conduction_states_at_300_K_per_cm3": 3.5e+20, "distance_to_the_next_conduction_band_of_its_spin_eV": 0.2, "hole_mass_mₑ": 9.1, "hole_masses_by_direction_mₑ": {"at 37° from c": 3.9, "at 37° from b": 21, "at 6° from the normal to the bc plane": 38}, "hole_density_of_states_mass_mₑ": 9.4, "effective_density_of_valence_states_at_300_K_per_cm3": 7.3e+20, "distance_to_the_next_valence_band_of_its_spin_eV": 2.14}, "structure": {"cell": {"a": 4.994, "b": 5.044, "c": 5.373, "alpha": 90.02, "beta": 117.6, "gamma": 119.23}, "sites": [["Cr", "1a", 0, 0, 0], ["Ti", "1g", 0, 0.5, 0.5], ["F", "2i", 0.1145, 0.873, 0.7461], ["F", "2i", 0.125, 0.7521, 0.241], ["F", "2i", 0.4903, 0.3572, 0.2376]], "relaxed_in": "r²SCAN+U (U = 1 eV on Cr and 1.4 eV on Ti)", "starting_structure": "a calculated one from the Open Quantum Materials Database"}, "ground_state": {"method": "r²SCAN+U", "program": "dft", "energy_above_hull_meV_per_atom": 0, "magnetic_order": "antiferromagnetic"}, "notes_on_the_results": {"notes": ["Electrons: 1.09 mₑ at 43° from c, 2.48 at 5° from the normal to the bc plane and 280 at 43° from b, with a harmonic mean of 2.26. Their density-of-states mass, with all bands and valleys, is 5.81 mₑ. At the edge's own wavevector, the next band of its spin lies 0.29 eV higher. Among the states within 0.1 eV of the edge, that vertical distance falls to about 0.20 eV.", "The gap of these bands, 1.43 eV, is well under HSE06's, 2.67, but HSE06 can overstate the gaps of such compounds, so either may be the nearer.", "The magnetic cell is twice as large as the crystal's primitive cell. That folds the bands, so the next band can be the same one, brought from another wavevector.", "The remaining notes are on the crystal's structure and ground state.", "The crystal's relaxation began in space group R-3 with 8 atoms in the primitive cell, and didn't keep that symmetry."], "on_the_method": {"known_error": "We have no test on magnets or on bands as narrow as its holes', whose masses depend strongly on the functional and the U, and whose real carriers often hop as small polarons."}}, "run_times": {"this_property": ["r²SCAN+U single point with band energies, 5 runs (16 atoms, 192 k-points, spin-polarised): from 18 s (bands at 141 k-points) to 34 s (bands at 320 k-points) on 16 vCPUs (AMD EPYC), summing to 2.2 min.", "BoltzTraP2, band interpolation and Boltzmann transport (16 atoms, 6 bands, 682 irreducible k-points): 15 s on 4 vCPUs (AMD EPYC).", "Together these used 37 vCPU-minutes."]}}